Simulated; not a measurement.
{"material": "amorphous SiO₂/largely crystalline HfO₂ with an oxide layer of 75% Sm and 25% Rb", "family": "dipole layers between amorphous silica and largely crystalline hafnia", "design": {"dopant": "Rb", "codopant": "Sm", "share": 75}, "added_cations_1e14_per_cm2": {"Rb": 1.81, "Sm": 5.44}, "method": "Learned potentials made this structure. NEP89 quenched the two films, and PET-MAD relaxed them, and then, with every mass set to 25 u, melted the middle of the stack at 5000 K, held it at 3200 K for 4.5 ps, cooled it to 1400 K in 9 ps and then to 100 K, and relaxed it. r²SCAN in our DFT code at 500 eV (PAW, Γ point, dipole correction) then relaxed it for up to 12 steps, towards 0.12 eV/Å. Atoms tagged 0 stayed where the potentials put them, and those tagged 2 moved as one body. The undoped stacks' and crystalline oxides' values were calculated beforehand in our DFT code, with the same PAW files. A threshold shift is the vacuum step of a blank, which is the same stack with a layer of HfO₂, less this stack's. The learned potential is poor for open 4f shells, so it melted Y in place of Sm, and only the DFT relaxation tells the two apart. There Sm is trivalent, with its 4f electrons held in the core, so their levels are left out of the gap.", "check_against_measurements": "This method missed its check: for six elements, differences between mean shifts were 0.32 V off, where 0.25 was allowed and predicting no change gives 0.44. That supports a large change's direction, and not its size. The other quantities are unchecked. No measured shift was compared for Rb. No measured shift was compared for Sm.", "limits": "There is no silicon channel, gate metal or fixed charge, and the layer was put at the interface by hand. The potentials have no explicit long-range electrostatics. PET-MAD's energies favour large dipoles more than r²SCAN's do, so it probably exaggerates differences between layers. The slab's free faces can set its gap. The melt's height is fixed by an assumed volume for each oxide, which the added thickness mostly repeats.", "note": "This is one small glass. Its step scatters from glass to glass by 0.6 to 1.2 V, depending on the layer, so only the mean of many is a prediction. A state's shares are as our DFT code divides it among the atoms, and another division would give other shares.", "caution": "Some of these results are doubtful; see the notes after them.", "zero_of_the_shifts": "The blank only adds HfO₂ to HfO₂, which should shift nothing, yet its vacuum step lies 0.26 ± 0.05 V from that of the stack with no layer, for an unknown cause. So the zero of these shifts is unsure by about that much, and those from the blank were mostly more negative than the measured ones.", "threshold_shift_of_all_cells_V": {"mean": -0.799, "standard_error": 0.088, "cells": 126, "mean_from_the_stack_with_no_layer": -0.53}, "r2SCAN": {"vacuum_step_hafnia_less_silica_eV": -1.608, "slab_gap_eV": 2.645, "highest_filled_state_shares": {"Si": 0.05, "O": 0.94, "Hf": 0.0, "Sm": 0.0, "Rb": 0.01}, "lowest_empty_state_shares": {"Si": 0.0, "O": 0.39, "Hf": 0.61, "Sm": 0.0, "Rb": 0.0}, "threshold_shift_V": 0.36, "largest_force_left_eV_per_angstrom": 0.103, "dopants": {"Rb": {"effective_coordination_number": 6.43, "oxygen_bond_angstrom": 2.979, "share_of_its_oxygens_on_Si": 1.0, "share_of_its_oxygens_on_Hf": 0.0}, "Sm": {"effective_coordination_number": 5.95, "oxygen_bond_angstrom": 2.352, "share_of_its_oxygens_on_Si": 0.59, "share_of_its_oxygens_on_Hf": 0.48}}, "Si_O_Si_bridges": 40, "oxygens_on_one_Si": 16, "O_O_bonds": 0}, "structure_from_the_learned_potentials": {"cell_angstrom": [10.5, 10.5, 29.0], "elements": "Si O O O O O O Si O Si O O Si O Si Si O O O O O O O Si O Si Si Si O Si O O Si O Si O O O Si Si O O O O O O Si Si O O O O O O Si Si O O O O O Si Si O O O O Si O Si O Si Hf O O Hf O O Hf Hf Hf O O Hf O O Hf O O O O O O Hf Hf O O Hf O O O O O O O O Hf O O Hf O O Hf Hf O O Hf O O O O O O Hf O Hf O O O Hf O O O Hf Hf Hf Hf O O O O O Hf Hf Sm O O Sm O O O O Sm Sm O O Rb Sm O Sm O Rb", "tags": "111010101010111010011001010101100011111010010110000111001101001101000001211112221112221121212212111211121112221221221211222121111212212121212222111111111111111111", "positions_angstrom": [[8.385, 4.431, 15.321], [3.027, 3.118, 12.177], [4.606, 4.607, 13.898], [4.388, 4.452, 6.121], [5.775, 6.588, 12.71], [7.135, 4.186, 6.054], [2.218, 3.74, 14.634], [8.097, 5.47, 6.43], [7.438, 1.904, 12.078], [2.338, 1.19, 5.865], [6.497, 1.454, 9.834], [5.652, 2.505, 7.498], [5.937, 7.766, 9.69], [7.044, 6.557, 9.905], [1.658, 7.376, 13.258], [0.326, 8.301, 8.49], [10.497, 9.828, 11.739], [5.387, 7.601, 8.099], [7.51, 8.94, 7.032], [7.336, 3.498, 16.175], [4.651, 8.952, 13.107], [2.685, 3.723, 7.833], [7.8, 0.941, 7.623], [4.012, 2.24, 11.157], [9.202, 10.196, 5.477], [6.802, 2.724, 10.876], [0.176, 9.542, 5.808], [5.887, 5.654, 14.025], [9.549, 5.746, 5.729], [3.509, 3.387, 13.731], [0.589, 7.3, 11.971], [5.148, 8.707, 5.837], [6.307, 1.23, 8.27], [0.181, 9.492, 7.422], [4.544, 7.565, 12.262], [7.413, 5.117, 14.166], [9.661, 8.204, 9.684], [4.6, 7.495, 10.629], [7.334, 5.164, 9.161], [5.132, 10.328, 6.093], [9.607, 3.564, 14.773], [1.743, 5.409, 5.893], [5.978, 4.854, 8.335], [4.36, 0.853, 11.907], [0.517, 6.892, 7.7], [5.299, 3.285, 11.135], [8.284, 9.612, 15.112], [0.481, 6.482, 6.126], [0.49, 7.967, 5.34], [2.345, 2.781, 5.408], [3.814, 0.568, 5.548], [6.532, 9.115, 10.302], [1.469, 8.526, 9.689], [1.49, 6.544, 14.57], [2.765, 4.144, 6.263], [6.256, 7.944, 6.768], [7.676, 3.939, 10.2], [1.047, 1.034, 13.627], [8.501, 5.274, 8.005], [4.299, 2.098, 14.314], [6.557, 0.323, 5.43], [7.849, 10.387, 6.361], [0.4, 10.106, 13.314], [3.082, 6.931, 12.584], [1.267, 0.123, 5.236], [1.051, 2.669, 9.512], [5.297, 0.058, 7.719], [2.272, 2.344, 8.579], [1.971, 1.234, 7.449], [5.749, 4.013, 6.944], [7.004, 6.656, 6.15], [0.279, 8.479, 10.871], [9.929, 2.153, 23.329], [1.582, 9.141, 18.125], [7.137, 3.822, 20.036], [0.638, 5.615, 19.576], [9.864, 7.061, 19.05], [3.531, 3.902, 23.756], [2.089, 7.401, 22.234], [4.68, 5.65, 23.322], [3.215, 3.913, 18.417], [4.275, 1.834, 18.406], [7.139, 7.404, 20.137], [9.927, 5.652, 23.338], [5.929, 5.651, 21.737], [5.971, 0.4, 23.703], [0.495, 2.187, 19.52], [1.829, 3.857, 20.111], [8.779, 7.404, 23.764], [6.522, 8.443, 17.82], [8.783, 0.409, 23.764], [9.585, 2.157, 17.812], [8.78, 3.901, 23.759], [4.678, 9.148, 23.328], [0.233, 9.074, 19.54], [0.679, 9.146, 21.752], [4.615, 3.94, 19.898], [8.179, 3.897, 18.121], [4.202, 5.82, 18.251], [0.722, 3.904, 23.702], [7.1, 5.66, 18.222], [8.921, 5.381, 16.608], [1.734, 2.409, 17.891], [3.207, 9.149, 21.94], [9.819, 4.102, 19.366], [4.567, 7.435, 20.044], [3.162, 7.659, 18.508], [8.458, 2.154, 21.94], [0.723, 0.403, 23.702], [7.344, 7.403, 22.23], [1.802, 5.511, 17.934], [3.531, 7.401, 23.754], [9.93, 9.152, 23.339], [5.695, 5.747, 19.657], [8.457, 9.155, 21.953], [3.203, 5.651, 21.939], [8.392, 0.571, 18.242], [0.686, 2.152, 21.746], [6.948, 2.138, 18.124], [6.859, 0.337, 19.938], [0.677, 5.656, 21.75], [3.21, 2.15, 21.945], [5.972, 3.908, 23.702], [5.752, 2.258, 19.722], [3.532, 0.399, 23.758], [5.858, 8.962, 19.654], [4.118, 9.519, 18.742], [1.864, 0.593, 19.884], [2.01, 0.587, 16.041], [7.345, 0.404, 22.236], [1.736, 7.412, 20.091], [8.456, 5.654, 21.949], [5.971, 7.397, 23.698], [8.281, 7.302, 17.681], [7.342, 3.904, 22.23], [2.808, 0.392, 17.856], [4.678, 2.151, 23.335], [9.078, 9.168, 18.282], [5.932, 2.157, 21.752], [8.162, 8.13, 15.815], [0.721, 7.403, 23.712], [5.932, 9.147, 21.745], [2.093, 3.9, 22.23], [2.094, 0.4, 22.231], [3.29, 0.147, 14.215], [3.544, 2.016, 9.622], [3.534, 7.845, 16.553], [5.556, 8.619, 15.837], [6.98, 9.744, 14.158], [9.657, 9.758, 14.263], [4.04, 3.8, 16.623], [1.655, 9.029, 13.57], [5.443, 2.195, 16.25], [0.762, 2.383, 15.617], [9.802, 0.495, 19.775], [4.594, 0.103, 16.111], [2.566, 5.499, 9.987], [3.209, 5.779, 15.768], [8.148, 0.257, 16.267], [6.347, 10.398, 12.029], [5.399, 6.481, 15.312], [10.258, 2.974, 11.788]]}, "structure_after_r2SCAN": {"cell_angstrom": [10.5, 10.5, 29.0], "elements": "Si O O O O O O Si O Si O O Si O Si Si O O O O O O O Si O Si Si Si O Si O O Si O Si O O O Si Si O O O O O O Si Si O O O O O O Si Si O O O O O Si Si O O O O Si O Si O Si Hf O O Hf O O Hf Hf Hf O O Hf O O Hf O O O O O O Hf Hf O O Hf O O O O O O O O Hf O O Hf O O Hf Hf O O Hf O O O O O O Hf O Hf O O O Hf O O O Hf Hf Hf Hf O O O O O Hf Hf Sm O O Sm O O O O Sm Sm O O Rb Sm O Sm O Rb", "tags": "111010101010111010011001010101100011111010010110000111001101001101000001211112221112221121212212111211121112221221221211222121111212212121212222111111111111111111", "positions_angstrom": [[8.44, 4.367, 15.096], [3.002, 3.039, 12.033], [4.605, 4.521, 13.694], [4.388, 4.452, 6.121], [5.747, 6.533, 12.611], [7.135, 4.186, 6.054], [2.257, 3.6, 14.489], [8.097, 5.47, 6.43], [7.441, 1.962, 12.094], [2.338, 1.19, 5.865], [6.549, 1.45, 9.83], [5.652, 2.505, 7.498], [5.933, 7.737, 9.659], [7.023, 6.53, 9.926], [1.542, 7.248, 13.152], [0.326, 8.301, 8.49], [10.236, 9.664, 11.748], [5.387, 7.601, 8.099], [7.51, 8.94, 7.032], [7.471, 3.39, 15.983], [4.628, 8.855, 13.064], [2.685, 3.723, 7.833], [7.8, 0.941, 7.623], [4.009, 2.182, 11.036], [9.202, 10.196, 5.477], [6.812, 2.739, 10.867], [0.176, 9.542, 5.808], [5.886, 5.544, 13.883], [9.549, 5.746, 5.729], [3.536, 3.284, 13.568], [0.509, 7.147, 11.85], [5.148, 8.707, 5.837], [6.307, 1.23, 8.27], [0.181, 9.492, 7.422], [4.494, 7.49, 12.202], [7.416, 5.021, 13.973], [9.6, 8.125, 9.607], [4.573, 7.512, 10.579], [7.334, 5.161, 9.155], [5.132, 10.328, 6.093], [9.64, 3.529, 14.491], [1.743, 5.409, 5.893], [5.978, 4.854, 8.335], [4.315, 0.758, 11.734], [0.517, 6.892, 7.7], [5.286, 3.242, 11.068], [8.263, 9.547, 15.002], [0.481, 6.482, 6.126], [0.49, 7.967, 5.34], [2.345, 2.781, 5.408], [3.814, 0.568, 5.548], [6.588, 9.094, 10.147], [1.401, 8.555, 9.73], [1.299, 6.382, 14.42], [2.765, 4.144, 6.263], [6.256, 7.944, 6.768], [7.687, 3.941, 10.187], [1.068, 0.948, 13.355], [8.501, 5.274, 8.005], [4.377, 2.004, 14.083], [6.557, 0.323, 5.43], [7.849, 10.387, 6.361], [0.328, 10.043, 13.228], [3.03, 6.86, 12.556], [1.267, 0.123, 5.236], [1.083, 2.679, 9.533], [5.297, 0.058, 7.719], [2.272, 2.344, 8.579], [1.971, 1.234, 7.449], [5.749, 4.013, 6.944], [7.004, 6.656, 6.15], [0.153, 8.38, 10.838], [9.978, 1.994, 23.101], [1.644, 9.024, 17.95], [7.194, 3.704, 19.836], [0.694, 5.434, 19.332], [9.92, 6.898, 18.82], [3.58, 3.743, 23.528], [2.137, 7.242, 22.006], [4.728, 5.492, 23.094], [3.282, 3.723, 18.198], [4.348, 1.675, 18.218], [7.205, 7.248, 19.921], [9.976, 5.494, 23.109], [5.978, 5.492, 21.509], [6.02, 0.241, 23.475], [0.594, 1.988, 19.316], [1.891, 3.692, 19.895], [8.828, 7.245, 23.536], [6.562, 8.217, 17.628], [8.831, 0.25, 23.536], [9.666, 1.959, 17.573], [8.829, 3.742, 23.531], [4.726, 8.989, 23.099], [0.28, 8.904, 19.319], [0.727, 8.987, 21.524], [4.683, 3.801, 19.675], [8.245, 3.777, 17.929], [4.18, 5.694, 18.075], [0.771, 3.745, 23.474], [7.148, 5.507, 18.005], [8.983, 5.314, 16.382], [1.828, 2.205, 17.688], [3.255, 8.99, 21.712], [9.89, 3.916, 19.14], [4.636, 7.305, 19.853], [3.231, 7.573, 18.335], [8.507, 1.995, 21.712], [0.771, 0.244, 23.474], [7.393, 7.244, 22.002], [1.79, 5.215, 17.664], [3.579, 7.242, 23.526], [9.978, 8.993, 23.111], [5.733, 5.609, 19.431], [8.506, 8.996, 21.725], [3.252, 5.492, 21.71], [8.438, 0.427, 18.1], [0.734, 1.993, 21.518], [7.051, 2.043, 17.96], [6.936, 0.188, 19.716], [0.726, 5.497, 21.522], [3.258, 1.991, 21.717], [6.02, 3.749, 23.474], [5.81, 2.128, 19.51], [3.58, 0.24, 23.53], [5.928, 8.809, 19.437], [4.207, 9.389, 18.532], [1.941, 0.44, 19.72], [1.925, 0.369, 15.83], [7.394, 0.245, 22.008], [1.789, 7.228, 19.852], [8.505, 5.495, 21.721], [6.019, 7.238, 23.47], [8.344, 7.15, 17.455], [7.391, 3.745, 22.002], [2.894, 0.235, 17.552], [4.726, 1.992, 23.106], [9.156, 9.038, 18.02], [5.98, 1.998, 21.524], [8.226, 8.033, 15.606], [0.77, 7.244, 23.484], [5.98, 8.988, 21.517], [2.142, 3.742, 22.001], [2.143, 0.241, 22.003], [3.248, 0.053, 13.941], [3.595, 1.964, 9.499], [3.501, 7.754, 16.376], [5.567, 8.511, 15.62], [7.047, 9.635, 13.951], [9.693, 9.955, 14.363], [4.142, 3.637, 16.437], [1.514, 8.895, 13.448], [5.591, 2.009, 16.016], [0.705, 2.24, 15.48], [9.867, 0.323, 19.592], [4.473, -0.006, 15.983], [2.436, 5.441, 9.966], [3.138, 5.638, 15.593], [7.836, 0.109, 16.174], [6.4, 10.381, 11.888], [5.423, 6.307, 15.21], [10.233, 3.032, 11.72]]}, "notes_on_the_results": {"known_limit": "Where our DFT code holds a lanthanide's 4f shell in the core, it uses pslibrary's PAW files with an added f projector. That projector was set by agreement with VASP, so a repeat in VASP isn't wholly independent. "}, "run_times": ["melt and quench of 2 cells with the learned potential PET-MAD, 64 runs (162 atoms): 2,104 to 6,999 s each on 4 vCPUs (AMD EPYC, Intel Xeon).", "r²SCAN relaxation in our DFT code, 127 runs (162 atoms): 196 to 1,359 s each on 16 vCPUs (AMD EPYC, Intel Xeon).", "HSE06 single point in our DFT code, 4 runs (162 atoms): 490 to 1,117 s each on 16 vCPUs (AMD EPYC, Intel Xeon)."]}